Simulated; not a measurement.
{"formula": "Ca3PtAl3Si2", "space_group": "P-62m", "property": "relaxed structure and formation energy", "method": {"name": "r²SCAN", "program": "dft", "known_error": "On alloys and other crystals with few anions or none in our tests, it missed measured formation enthalpies by 0.05 eV per atom and volumes by 1.5% on average. Its competing phases and elements may have used any of our builds. Put on one zero, their energies agreed within 0.13 meV per atom in nine of ten, but about one magnetic run in fifty ended in another state."}, "notes": ["A learned potential took the relaxation's first steps, and DFT finished it. No distortion of lower symmetry was looked for, except any that an order of spins or orbitals brings, so the crystal may be unstable against one.", "The values with spin–orbit coupling rest on a further run, with no atom moved. All the others leave it out.", "The hull is built from a list of measured and predicted phases of these elements, in the same method. Most of those were relaxed by a learned potential and then loosely by DFT, which in a few left the potential's cell as it was.", "In our tests the cohesive energies of 22 transition metals missed by 0.4 eV per atom on average, and a compound carries its elements' errors in proportion.", "The states at the Fermi level are averaged over about 0.1 eV.", "The formation energy is relative to fcc Ca, fcc Pt, fcc Al and diamond Si.", "Our list of phases has no other structure of this formula, so none was compared."], "values": {"formation_energy_eV_per_atom": -0.719, "energy_above_hull_meV_per_atom": 18, "cohesive_energy_eV_per_atom": 4.28, "band_gap_eV": 0.0, "states_at_fermi_level_per_eV_per_atom": 0.34, "unenhanced_sommerfeld_coefficient_mJ_per_K2_per_mol_of_atoms": 0.81, "density_g_per_cm3": 4.19, "volume_Å3_per_atom": 19.9, "magnetic_order": "none", "formation_energy_with_spin_orbit_eV_per_atom": -0.715, "band_gap_with_spin_orbit_eV": 0.0, "states_at_fermi_level_with_spin_orbit_per_eV_per_atom": 0.37, "dimensions_of_bonding": 3, "is_polar": false, "nearest_neighbours_Å": {"Al–Si": 2.71, "Pt–Al": 2.71, "Ca–Pt": 2.94}, "neighbours": {"Ca": "1 Pt at 2.94 Å, 4 Si at 2.99 Å, 6 Al (2 at 3.20 and 4 at 3.35 Å) and 4 Ca at 3.56 Å", "Pt": "6 Al at 2.71 Å and 3 Ca at 2.94 Å", "Al": "2 Pt at 2.71 Å, 2 Si at 2.71 Å, 2 Al at 2.79 Å and 6 Ca (2 at 3.20 and 4 at 3.35 Å)", "Si": "3 Al at 2.71 Å and 6 Ca at 2.99 Å"}, "shortest_distances_of_other_pairs_Å": {"Si–Si": 3.98}, "lowest_mixture_of_other_formulas": [{"formula": "Ca2Pt3Al9", "space_group": "Cmcm", "share_of_atoms": 0.518, "formation_energy_eV_per_atom": -0.869}, {"formula": "CaSi", "space_group": "Cmcm", "share_of_atoms": 0.333, "formation_energy_eV_per_atom": -0.609, "structure_is_from": "the Materials Project"}, {"formula": "Ca5Si3", "space_group": "I4/mcm", "share_of_atoms": 0.148, "formation_energy_eV_per_atom": -0.564, "structure_is_from": "the Materials Project"}], "energy_above_that_mixture_meV_per_atom": 18}, "structure": {"cell": {"a": 6.898, "c": 4.347}, "sites": [["Ca", "3f", 0.4261, 0, 0], ["Pt", "1a", 0, 0, 0], ["Al", "3g", 0.7665, 0, 0.5], ["Si", "2d", "1/3", "2/3", 0.5]], "relaxed_in": "r²SCAN", "before_relaxation": {"source": "a calculated one from the Open Quantum Materials Database", "space_group": "P-62m", "cell": {"a": 6.922, "c": 4.35}, "sites": [["Ca", "3f", 0.4265, 0, 0], ["Pt", "1a", 0, 0, 0], ["Al", "3g", 0.7652, 0, 0.5], ["Si", "2d", "1/3", "2/3", 0.5]]}}, "notes_on_the_results": {"notes": ["No moments survive from a start with parallel spins."]}, "run_times": {"relaxation_and_ground_state": ["The learned potential PET-MAD, first guess at the structure, which DFT may not use (9 atoms): 11 s on 4 vCPUs (AMD EPYC).", "r²SCAN single point, 4 runs (9 atoms): from 8 s (200 k-points, light settings) to 18 s (588 k-points) on 4 vCPUs (AMD EPYC), summing to 53 s.", "r²SCAN relaxation, 2 runs (9 atoms, 4 steps): 9 s (324 k-points) and 10 s (588 k-points) on 16 vCPUs (AMD EPYC).", "r²SCAN single point with band energies (9 atoms, 324 k-points, bands at 130 k-points): 9 s on 16 vCPUs (AMD EPYC).", "r²SCAN single point with density of states (9 atoms, 175 k-points, 1,400-point k-mesh for the density of states): 12 s on 4 vCPUs (AMD EPYC).", "r²SCAN+SOC single point with density of states (9 atoms, 175 k-points, 1,400-point k-mesh for the density of states): 22 s on 16 vCPUs (AMD EPYC).", "Together these used 18 vCPU-minutes."]}}